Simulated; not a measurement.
{"formula": "Y3ScPd12", "space_group": "P4/mmm", "property": "plasma frequency and Fermi velocity", "method": {"name": "r²SCAN", "program": "The DFT code and BoltzTraP2 26.3.1", "known_error": "In our tests on 28 metals, its plasma frequencies missed the measured ones by 13% in the median and were mostly too high, most of all in the magnets Fe and FeSn, at 1.7 and 2.6 times the measured."}, "notes": ["BoltzTraP2 interpolated the bands from 9537 irreducible k-points. The sums over the Fermi surface are at 300 K, without spin–orbit coupling. The plasma frequency is Drude's, unscreened. All electrons are taken to have one mean free path λ, which isn't calculated. Correlations that make electrons heavier are left out."], "structure": {"cell": {"a": 4.072, "c": 16.221}, "sites": [["Y", "1a", 0, 0, 0], ["Y", "2g", 0, 0, 0.2543], ["Sc", "1b", 0, 0, 0.5], ["Pd", "1c", 0.5, 0.5, 0], ["Pd", "1d", 0.5, 0.5, 0.5], ["Pd", "2h", 0.5, 0.5, 0.254], ["Pd", "4i", 0, 0.5, 0.127], ["Pd", "4i", 0, 0.5, 0.3819]], "relaxed_in": "r²SCAN", "starting_structure": "a calculated one from the Alexandria database"}, "values": {"plasma_frequency_eV": 4.44, "rms_fermi_velocity_1e5_m_per_s": 5.69, "resistivity_times_mean_free_path_1e-16_ohm_m2": 16.4}, "ground_state": {"method": "r²SCAN", "program": "dft", "energy_above_hull_meV_per_atom": 3, "magnetic_order": "none"}, "notes_on_the_results": {"notes": ["On their own k-mesh, these sums have 0.39 states per eV and atom at the Fermi level.", "The resistivity times λ is 16.1 × 10⁻¹⁶ Ω m² in the ab plane and 17.0 along c, with a harmonic mean of 16.4."]}, "run_times": {"this_property": ["r²SCAN single point with band energies, 35 runs (16 atoms, 196 k-points): from 9 s (bands at 40 k-points) to 85 s (bands at 436 k-points) on 16 vCPUs, summing to 24 min.", "BoltzTraP2, band interpolation and Boltzmann transport, 5 runs (16 atoms, 10 bands): from 12 s (40 irreducible k-points) to 25 s (1,309 irreducible k-points) on 4 vCPUs (AMD EPYC), summing to 76 s.", "BoltzTraP2, band interpolation and Boltzmann transport, 2 runs (16 atoms, 10 bands): 95 s (3,570 irreducible k-points) and 10 min (9,537 irreducible k-points) on 32 vCPUs (AMD EPYC).", "Together these used 13 vCPU-hours."]}}